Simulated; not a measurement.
{"formula": "AgIn2AsTe2", "space_group": "I-4m2", "property": "surface energy and band edges", "of": {"face": "(1 1 6)", "termination": "AgIn2AsTe2, with AgIn2AsTe2 at 2.25 Å beneath it as cut"}, "method": {"name": "r²SCAN+rVV10 on a slab, with HSE06 for the band edges that are marked so", "program": "dft", "known_error": "In our tests on ten faces, ionisation energies were on average 0.4 eV off in HSE06 and 0.8 in r²SCAN, and up to 1.1 and 1.7 too low (MgO), and seven faces' affinities 0.3 and 0.4 eV off on average, and up to 0.9 and 1.2; the surface energy is untested."}, "notes": ["The cut breaks 2.4 Ag–Te (2.76 Å), 2.4 In–As (2.66 Å) and 2.4 In–Te (2.80 Å) bonds per nm², for the two new faces together.", "The slab is bare and stoichiometric. A learned potential (PET-OMat) chose its cut and starting positions, from which r²SCAN+rVV10 relaxed it, with its middle held. A reconstruction may have been missed.", "The remaining notes are on the crystal's structure and ground state.", "r²SCAN+rVV10 puts Cu's and Ag's filled d levels too high, so such a compound's gap is typically 0.6 to 1.1 eV too narrow, and can close.", "With spin–orbit coupling a gap in r²SCAN+rVV10 is usually too narrow, so it needn't be nearer the real one than the gap without."], "caution": "Some of these results are doubtful; see the notes after them.", "structure": {"cell": {"a": 4.424, "c": 19.355}, "sites": [["Ag", "2a", 0, 0, 0], ["In", "4e", 0, 0, 0.326], ["As", "2c", 0, 0.5, 0.25], ["Te", "4f", 0, 0.5, 0.585]], "relaxed_in": "r²SCAN+rVV10", "starting_structure": "a calculated one, made by putting other elements into a structure from the Materials Project or the Crystallography Open Database and relaxing it with the learned potential PET-OMat", "slab": {"atoms": 48, "thickness_A": 18.0, "surface_cell": {"a": 6.26, "b": 13.48, "gamma": 90.0}}}, "values": {"surface_energy_J_per_m2": 0.47, "ionisation_energy_eV": 5.02, "electron_affinity_eV": 4.9, "ionisation_energy_hse06_eV": 5.26, "electron_affinity_hse06_eV": 4.75, "gap_at_face_eV": 0.12, "tensile_surface_stress_averaged_over_directions_N_per_m": 0.6, "outer_atoms_move_out_from_slab_middle_A": {"In": {"least": -0.68, "greatest": -0.57}, "Te": {"least": 0.13, "greatest": 0.55}, "Ag": -0.62, "As": 0.12}}, "ground_state": {"method": "r²SCAN+rVV10", "program": "dft", "energy_above_hull_meV_per_atom": 12, "magnetic_order": "none"}, "notes_on_the_results": {"notes": ["The values leave out spin–orbit coupling, which takes the crystal's gap from 0.12 to 0.00 eV, and can move both band edges. If it inverts the bands, the real face may have states that cross the gap."]}, "run_times": {"this_property": ["The learned potential PET-OMat, first guess at the structure, which DFT may not use (6 atoms): 6 s on 4 vCPUs (AMD EPYC).", "The learned potential PET-OMat, screening and relaxations of candidate slabs, 3 runs (at most 128 atoms): from 46 s (1 face) to 3.4 min (13 faces) on 16 vCPUs, summing to 5.1 min.", "r²SCAN+rVV10 relaxation in a fixed cell (24 atoms, 16 k-points, cell with vacuum, 5 steps): 46 s on 4 vCPUs (AMD EPYC 9R45).", "r²SCAN+rVV10 relaxation in a fixed cell, 3 runs (cell with vacuum): from 27 s (36 atoms, 16 k-points, 2 steps) to 2.7 min (48 atoms, 18 k-points, 6 steps) on 16 vCPUs (AMD EPYC), summing to 3.7 min.", "r²SCAN+rVV10 relaxation in a fixed cell (30 atoms, 10 k-points, cell with vacuum, 6 steps): 5 s on one H100 GPU.", "r²SCAN+rVV10 single point, 4 runs: from 28 s (12 atoms, 100 k-points) to 2.7 min (24 atoms, 25 k-points, cell with vacuum) on 4 vCPUs, summing to 6.2 min.", "r²SCAN+rVV10 single point, 3 runs (cell with vacuum): from 7 s (24 atoms, 9 k-points) to 1.9 min (48 atoms, 39 k-points) on 16 vCPUs (AMD EPYC), summing to 2.9 min.", "r²SCAN+rVV10 single point with band energies, 3 runs (cell with vacuum): from 55 s (36 atoms, 25 k-points, bands at 16 k-points) to 2.6 min (48 atoms, 39 k-points, bands at 15 k-points) on 16 vCPUs (AMD EPYC), summing to 5.5 min.", "HSE06 single point with band energies, 2 runs (6 atoms, 72 k-points): 25 s (bands at 1 k-point) and 42 s (bands at 3 k-points) on 16 vCPUs (Intel Xeon).", "HSE06 single point, 2 runs: 16 s (6 atoms, 72 k-points) and 5.0 min (24 atoms, 9 k-points, cell with vacuum) on 16 vCPUs (AMD EPYC).", "r²SCAN+rVV10 single point with band energies, 2 runs (6 atoms, bands at 1 k-point): 5 s (72 k-points) and 8 s (147 k-points) on 4 vCPUs.", "r²SCAN+rVV10 relaxation in a fixed cell, 2 runs (8 k-points, cell with vacuum): 48 s (30 atoms, 7 steps) and 89 s (48 atoms, 6 steps) on 16 vCPUs (AMD EPYC).", "r²SCAN+rVV10 single point, 4 runs (cell with vacuum): from 16 s (30 atoms, 6 k-points) to 50 s (48 atoms, 15 k-points) on 16 vCPUs (AMD EPYC), summing to 1.9 min.", "r²SCAN+rVV10 single point (6 atoms, 225 k-points): 19 s on 4 vCPUs (AMD EPYC).", "HSE06 single point, 2 runs (30 atoms, cell with vacuum): 2.4 min (6 k-points) and 2.9 min (10 k-points) on 16 vCPUs (AMD EPYC).", "Together these used 9.3 vCPU-hours and 5 s of an H100.", "These runs were for 3 cuts of its faces together."]}}